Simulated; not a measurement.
{"formula": "CeCu2Si2", "space_group": "I4/mmm", "property": "the elastic constants, and the bulk, shear and Young's moduli", "method": {"name": "small strains, starting from the crystal as relaxed in r²SCAN+D4", "program": "our DFT code", "run_in": "r²SCAN+D4", "as_run": ["Our DFT code strained the relaxed crystal, in r²SCAN+D4."], "in_general": "The cell is strained slightly along each independent direction, its atoms are relaxed, and the elastic constants are read from the stresses, in the ground state's own method and magnetic order. The moduli are Hill's means for a dense polycrystal at 0 K. They say how a perfect crystal gives at first, and nothing of when it yields or breaks. Our DFT code, VASP or ABINIT gives the forces and stresses, and our own scripts fit the constants to them. Outside our DFT code they also relax the atoms, and they correct VASP's stress for its cutoff."}, "notes": ["Our DFT code strained the relaxed crystal, in r²SCAN+D4."], "values": {"bulk_modulus_in_GPa": 117, "shear_modulus_in_GPa": 80, "Young's_modulus_in_GPa": 196}, "structure": {"cell": {"a": 4.048, "c": 9.89}, "sites": [["Ce", "2a", 0, 0, 0], ["Cu", "4d", 0, 0.5, 0.25], ["Si", "4e", 0, 0, 0.379]], "relaxed_in": "r²SCAN+D4", "starting_structure": "a measured one from the Crystallography Open Database"}, "notes_on_the_results": {"notes": ["Elastic constants in GPa (atoms relaxed under strains of about 2%, x along a and y in the plane of a and b, averaged over magnetic domains): C₁₁ = 222, C₁₂ = 48.8, C₁₃ = 77.8, C₃₃ = 203, C₄₄ = 94.3, C₆₆ = 70.8.", "A polycrystal, by Hill's mean: bulk modulus 117 GPa, shear modulus 80.2 GPa, Young's modulus 196 GPa, Poisson's ratio 0.22.", "A scan of these strained cells with the program dftd4 found no sharp step in D4."]}, "run_times": {"this_calculation": ["Our DFT code, r²SCAN+D4 relaxation in a fixed cell for the elastic constants, 9 runs (10 atoms, 13×13×13 k-mesh, spin-polarised): from 6.1 min (3 steps) to 28 min (5 steps) on 16 vCPUs, summing to 2.4 h.", "dftd4, D4 dispersion coefficients under strain (10 atoms): 1 s on 4 vCPUs (Intel Xeon).", "Together these used 39 vCPU-hours."]}}